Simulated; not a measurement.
{"formula": "TbCoSi2", "space_group": "Cmcm", "property": "optical response and colour of a metal", "method": {"name": "r²SCAN", "program": "our DFT code", "known_error": "In our tests on 21 metals, its reflectance near 633 nm missed the measured one by 4 percentage points in the median, but by 19 to 28 in copper, TiN and AuAl₂, and in an earlier test by 38 in VN."}, "notes": ["The spectrum is that of independent particles, without local fields or spin–orbit coupling. The free electrons' damping isn't calculated, but taken as 0.1 eV. The transitions between bands are smeared by 0.1 eV, and their lifetimes, which would smooth peaks and dips, are left out.", "A reflectance is a flat surface's at normal incidence, and the colour is that of its mirror reflection in daylight. They and ε are means over polarisations. The film is free-standing and has that mean ε, and the sunlight is AM1.5G. The sphere is far smaller than the wavelength, and a value for a range is a mean over photon energy. The dip is the lowest clear local minimum from 390 to 750 nm, and its place is only rough.", "The 4f electrons of Tb are held in the core, so every transition from or to them is missing.", "The lowest plasmon is taken as the first energy at which ε₁ rises through zero with an ε₂ under 2, or under 5 if that zero is sharp. The strongest peak of energy loss can lie far higher. Over 8 eV ε₁ often grazes zero, so the plasmon can be many eV wide, and another zero could have counted. Its energy hasn't been tested against measurement.", "The remaining notes are on the crystal's structure and ground state.", "Tb is calculated as trivalent, with its 4f electrons held in the core, so their moment and levels are left out. Its PAW file is pslibrary's, regenerated with an added f projector that was set by agreement with VASP."], "structure": {"cell": {"a": 4.027, "b": 16.182, "c": 3.963}, "sites": [["Tb", "4c", 0, 0.1086, 0.25], ["Co", "4c", 0, 0.3204, 0.25], ["Si", "4c", 0, 0.4568, 0.25], ["Si", "4c", 0, 0.7501, 0.25]], "relaxed_in": "r²SCAN", "starting_structure": "a measured one from the Crystallography Open Database"}, "values": {"unscreened_plasma_energy_of_free_electrons_eV": 4.68, "least_unscreened_plasma_energy_over_polarisations_eV": 2.75, "polarisation_of_plasmon_and_onset": "along c", "lowest_plasmon_eV": 17.37, "interband_onset_eV": null, "reflectance_percent": {"450 nm": 40, "550 nm": 40, "633 nm": 43, "650 nm": 45}, "permittivity_at_633_nm": {"ε1": 1.7, "ε2": 11}, "dip_in_reflectance": {"wavelength_nm": 580, "reflectance_percent": 38}, "interband_ε2": {"0.5 eV": 42, "0.75 eV": 33, "1 eV": 21, "1.25 eV": 16, "1.5 eV": 14, "2 eV": 10, "3 eV": 12, "5 eV": 9.7}, "colour_CIELAB": {"L*": 69, "a*": 1, "b*": 0, "C*": 1}, "sunlight_absorbed_by_an_opaque_piece_percent": 47, "daylight_through_a_10_nm_film_percent": 37, "width_of_hyperbolic_range_eV": 0.0, "absorption_of_a_small_sphere_in_water_um2_per_um3": {"400 to 700 nm": 16, "700 to 1350 nm": 8.0}, "mean_interband_ε2_from_800_to_2500_nm": 24}, "ground_state": {"method": "r²SCAN", "program": "our DFT code", "energy_above_hull_meV_per_atom": 0, "magnetic_order_without_4f_moments": "none"}, "notes_on_the_results": {"notes": ["The free electrons' plasma energy is 4.68 eV (5.0 along a, 2.7 along b and 5.7 along c). The plasmon is given for light polarised along c, where the crystal conducts best. That polarisation's ε₁ first rises through zero at 2.07 eV, but with an ε₂ of 8.3 that is too damped to count as a plasmon. The lowest zero that is sharp, or has little loss, is the plasmon at 17.37 eV.", "Up to 8 eV, the mean ε₂ of the transitions between bands has a local peak of 14 at 3.4 eV. For light polarised along c, the ε₂ of the transitions between bands is already over 1 at 0.3 eV, the lowest energy that is looked at, so no onset is given. A clear window, in which it stays under 1 just above the plasmon, is looked for only where the plasmon lies under 5 eV.", "At 633 nm, by axis, ε is 1.0 + 8.9i along a, 6.3 + 15i along b and −2.1 + 8.8i along c. Depending on the polarisation, it reflects 38% along a, 44% along b and 46% along c, a contrast of 8 points.", "Between 0.5 and 5 eV, a small sphere of it in water absorbs with its most prominent peak at 1.98 eV, where its cross-section for each volume is 17 μm² per μm³ and ε is −1.8 + 8.7i for the polarisation that absorbs most. By 5 eV that cross-section has risen further, to 46. The sphere's plasmon needs ε₁ near −3.5 and a small ε₂.", "From 3.60 eV to 4.92 eV, ε₁ is negative for one polarisation and positive for another, and that is the widest of several such stretches. But to count as hyperbolic it has to be larger in size than ε₂ in both, and no such range is 0.05 eV wide. Within that stretch it comes nearest at 4.64 eV, where ε is 2.6 + 11i along a, −1.3 + 9.6i along b and 0.40 + 11i along c."]}, "run_times": {"this_property": ["Our DFT code, r²SCAN single point with independent-particle optics (8 atoms, 448 k-points, 60 empty bands): 29 min on 4 vCPUs (AMD EPYC)."]}}